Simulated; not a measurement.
{"formula": "GeSe2", "space_group": "P2_1/c", "property": "point defect", "of": {"defect": "Br on Se's site", "site": ["Se", "4e", 0.2296, 0.116, 0.9019]}, "method": {"name": "HSE06 supercell at one k-point, with the atoms relaxed from where r²SCAN+rVV10 left them after a search in PBEsol, and corrected for its size, with r²SCAN+rVV10's changes of energy in a larger supercell of 192 atoms", "program": "VASP 6.6.1, with our DFT code for the band gap and the permittivities, and pydefect 0.10.1 for the correction", "known_error": "Twenty donors' levels were 0.13 eV from measured ones on average, but the eight deeper than 0.1 eV were 0.3 off and the worst 1.2; those tests had no larger supercell and no relaxation in the hybrid."}, "notes": ["Only the nearest neighbours are listed, so longer bonds may be left out. An element's sites are numbered in the order in which the structure lists them.", "The remaining notes are on the crystal's structure and ground state.", "A real form can lie above another if it is made at high pressure or temperature. DFT can also misrank two forms, as r²SCAN puts rutile above anatase, and hcp Co above bcc.", "The gap in r²SCAN+rVV10 is typically 20 to 30% too narrow, by our tests."], "caution": "Some of these results are doubtful; see the notes after them.", "values": {"host_band_gap_eV": 2.52, "stable_charges": [1, -1], "further_charges_may_be_stable": true, "transition_levels": [{"charges": "+1/-1", "above_valence_band_eV": 1.5, "below_conduction_band_eV": 1.02}]}, "structure": {"cell": {"a": 7.035, "b": 16.937, "c": 11.844, "beta": 90.84}, "sites": [["Ge", "4e", 0.1708, 0.1492, 0.2772], ["Ge", "4e", 0.1592, 0.5005, 0.2994], ["Ge", "4e", 0.342, 0.1537, 0.7216], ["Ge", "4e", 0.326, 0.6903, 0.2269], ["Se", "4e", 0.0824, 0.6605, 0.0948], ["Se", "4e", 0.1585, 0.2449, 0.1334], ["Se", "4e", 0.174, 0.0223, 0.1927], ["Se", "4e", 0.2296, 0.116, 0.9019], ["Se", "4e", 0.2774, 0.0358, 0.6195], ["Se", "4e", 0.326, 0.6775, 0.791], ["Se", "4e", 0.3278, 0.6071, 0.3863], ["Se", "4e", 0.4259, 0.1705, 0.4034]], "relaxed_in": "r²SCAN+rVV10", "starting_structure": "a calculated one from the Materials Project"}, "ground_state": {"method": "r²SCAN+rVV10", "program": "our DFT code", "energy_above_hull_meV_per_atom": 9, "magnetic_order": "none"}, "notes_on_the_results": {"notes": ["Charges from +1 to −1 were calculated, in a supercell of 96 atoms whose images lie 13.7 Å apart. There, at one mean-value k-point, away from Γ, VASP relaxed 30 defect structures with PBEsol, and then, with r²SCAN+rVV10, the best at each charge that the defect held. A relaxation stops, often at its first step in the second functional, once it is predicted to gain under 4 meV more in the first or 8 meV in the second, and that gain is counted. One that runs out of steps may have up to 50 meV left. The size correction (after Kumagai and Oba) uses a static permittivity of 5.4 to 9.5 by axis. Each of three sites of Se had its own search through the charges. The numbers here are for the site Se4, on which the defect costs least in r²SCAN+rVV10, to within 0.05 eV, at a charge of 0. Of the eight sites that Se has, only three were calculated.", "VASP then relaxed the perfect cell and three of the defect's structures in HSE06, on the same lattice but without dispersion forces. The perfect cell's atoms moved by up to 0.03 Å, which gained 0.13 eV, and the defect's structures were given the same moves beforehand. The valence-band top is the perfect cell's highest level, moved by r²SCAN's step from its k-point to the true top. The gap of 2.52 eV is HSE06's by our DFT code on r²SCAN's structure, plus the 0.08 eV by which relaxing widened it at the cell's k-point.", "With r²SCAN+rVV10, VASP also relaxed the states that are stable or nearly so in a larger supercell, of 192 atoms whose images lie 18.3 Å apart, and corrected them likewise. That changed their energies by 0.00 eV at +1, −0.01 eV at 0 and −0.01 eV at −1. HSE06 wasn't run in that cell, and its energies at those charges are given the same changes.", "As the Fermi level rises through the gap, the defect's charge goes from +1 to −1. (+1/−1) lies 1.50 eV above the valence-band top and 1.02 eV below the conduction-band bottom. It takes more than one electron at once, but there the charge 0 lies 0.01 eV higher, so near that a negative U isn't shown.", "Counting from the valence-band top, the study from r²SCAN+rVV10's energies, in HSE06's gap of 2.44 eV on r²SCAN's structure, has (+1/0) at 1.29 eV; (0/−1) at 1.38 eV.", "At a charge of +1, it has 1 Ge at 2.36 Å, where Se had 2 Ge at 2.36 Å (of which 1 Ge is now 2.98 Å away), and one Ge atom has moved 0.8 Å away from the defect's site. At a charge of −1, it has 1 Ge at 2.33 Å, where Se had 2 Ge at 2.36 Å (of which 1 Ge is now 3.23 Å away), and lies 1.4 Å off the site, and one Ge atom has moved 0.8 Å towards the defect's site.", "The defect's own relaxation in HSE06 gained 0.01 eV at +1, 0.03 eV at 0 and 0.04 eV at −1.", "The following capture's numbers are only for information, and aren't settled, since one of its two states isn't counted as stable. At a charge of −1 the defect can capture a hole from the valence-band top, which frees 1.49 eV. The atoms then move, by 13.0 amu^½ Å in mass-weighted distance, and give 0.65 eV to phonons, so the emission peaks at 0.84 eV. Of that relaxation, 0.05 eV is the correction for the cell's size, mostly for the ions' polarisation beyond it. The motion and its forces are only those within the cell. By the forces that set off that motion, the phonons' mean energy is 18 meV, and so the Huang–Rhys factor is 37. That makes the band 0.25 eV wide at half its height in the cold, and 0.44 eV at 300 K. The two states' parabolas cross 0.27 eV up, which is the classical barrier to capture without light. Any error in HSE06's gap passes into these energies. This capture is at the level (0/−1), 1.49 eV above the valence-band top and 1.03 eV below the conduction-band bottom. That isn't among the levels above, since the state at a charge of 0 misses being stable by 0.01 eV where it comes nearest. In that state, with one unpaired electron and 74% of the atoms' spin on one Ge and two Se, it has 1 Ge at 2.34 Å, where Se had 2 Ge at 2.36 Å (of which 1 Ge is now 2.98 Å away), and lies 0.7 Å off the site.", "The levels on the other sites are only for information, and are from r²SCAN+rVV10's energies in the first supercell, counted from HSE06's valence-band top. On Se3 it costs 0.08 eV more in mid-gap, and has (+1/0) at 1.41 eV; (0/−1) at 1.47 eV. On Se8 it costs 0.12 eV more in mid-gap, and has (+1/−1) at 1.49 eV.", "HSE06 often makes so wide a gap too narrow, by a few tenths of an eV or, in the widest, by over 2 eV, so levels may lie further from one edge or both than is given, and one just inside the true gap may be missed.", "The remaining notes are on the crystal's structure and ground state.", "The crystal lies 9 meV per atom above another structure of this formula, one from the Materials Project in space group I-42d, whose strongest bonds, judged by their lengths, form a three-dimensional network."]}, "run_times": {"this_property": ["Our DFT code, r²SCAN single point (48 atoms, 8 k-points): 43 s on 4 vCPUs (AMD EPYC 9R45).", "Our DFT code, r²SCAN single point (48 atoms, 36 k-points): 36 s on 16 vCPUs (AMD EPYC).", "Our DFT code, r²SCAN single point with band energies, 4 runs (48 atoms): from 37 s (8 k-points, bands at 10 k-points) to 62 s (8 k-points, bands at 27 k-points) on 16 vCPUs (Intel Xeon), summing to 3.1 min.", "Our DFT code, HSE06 single point with band energies (48 atoms, 4 k-points, bands at 2 k-points): 50 min on 32 vCPUs (AMD EPYC).", "Our DFT code, r²SCAN DFPT Γ-point phonons, permittivity and Born charges with their ground state (48 atoms, 12 k-points, 30-point k-mesh for the density and further k-points of its own for the field's response): 30 min on 16 vCPUs (Intel Xeon).", "pydefect, finite-size charge corrections, 32 runs: 2 to 4 s each on 4 vCPUs, summing to 72 s.", "Its runs, timed or not, include those on the perfect crystal, and the semilocal search for the defect's structures."]}}